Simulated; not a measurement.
{"formula": "Na2SrIrO4", "space_group": "I-4m2", "property": "electric field gradients and quadrupole couplings", "method": {"name": "r²SCAN", "program": "dft", "known_error": "These runs use the DFT code's usual PAW data, as the ground state did."}, "notes": ["The gradients are for atoms at rest. Vzz is the tensor's principal value of largest size. A coupling is the size of eQVzz/h, for the isotope's tabulated quadrupole moment Q (Stone, IAEA, INDC(NDS)-0833, 2021). A site's number counts its element's sites in the structure's order.", "Spin–orbit coupling is left out, which can move the gradients at and beside Ir. In our tests it moved some heavy elements' by next to nothing, and Bi's in Bi₂Se₃ by over half.", "The gradients are those of the magnetic state, whose order, uneven filling of the orbitals or slight distortion can give a site a gradient or an asymmetry that the structure's symmetry forbids. Where it makes a site's atoms differ, the largest is given. An NQR line leaves out the hyperfine field of that order, which would split it.", "The gradient at Ir depends on how its open d shell is filled, which spin–orbit coupling, left out here, can change. In our tests on four salts of Fe with nearly degenerate d orbitals, the splittings were mostly 1.6 to 3 times too large.", "The remaining notes are on the crystal's structure and ground state.", "With spin–orbit coupling a gap in r²SCAN is usually too narrow, so it needn't be nearer the real one than the gap without.", "The magnetic orders were compared without spin–orbit coupling, which is strong on Ir, and can change which is lowest.", "r²SCAN can choose the wrong magnetic order, or give one to a crystal that really has none."], "caution": "The crystal's structure or ground state is in some doubt; see the notes after the results.", "structure": {"cell": {"a": 5.866, "c": 6.552}, "sites": [["Na", "2a", 0, 0, 0], ["Na", "2c", 0, 0.5, 0.25], ["Sr", "2b", 0, 0, 0.5], ["Ir", "2d", 0, 0.5, 0.75], ["O", "8h", 0.2711, 0.7711, 0.25]], "relaxed_in": "r²SCAN", "starting_structure": "a calculated one from the Alexandria database"}, "values": {"sites": {"Na1": {"Vzz_1e21_V_per_m2": 0.139, "asymmetry": 0.05, "isotope": "23Na", "quadrupole_coupling_size_MHz": 0.35, "highest_NQR_line_MHz": 0.175}, "Na2": {"Vzz_1e21_V_per_m2": 2.91, "asymmetry": 0.01, "isotope": "23Na", "quadrupole_coupling_size_MHz": 7.31, "highest_NQR_line_MHz": 3.65}, "Sr": {"Vzz_1e21_V_per_m2": -1.67, "asymmetry": 0.03, "isotope": "87Sr", "quadrupole_coupling_size_MHz": 12.3, "highest_NQR_line_MHz": 2.06}, "Ir": {"Vzz_1e21_V_per_m2": 56.3, "asymmetry": 0.0, "Vzz_axis": "along c", "isotope": "191Ir", "quadrupole_coupling_size_MHz": 1111, "highest_NQR_line_MHz": 556}, "O": {"Vzz_1e21_V_per_m2": -5.97, "asymmetry": 0.13, "isotope": "17O", "quadrupole_coupling_size_MHz": 3.69, "highest_NQR_line_MHz": 1.1}}}, "ground_state": {"method": "r²SCAN", "program": "dft", "energy_above_hull_meV_per_atom": 45, "magnetic_order": "antiferromagnetic"}, "notes_on_the_results": {"notes": ["By Löwdin's projections in the DFT code, Ir's d orbitals hold 6.97 electrons, and dxy + dx²−y² − (dxz + dyz)/2 − dz² is −0.76, with z along the axis of Vzz. These counts move charge from anions to cations, so they compare only between sites with like neighbours, and to about 0.03 electron. A positive imbalance makes Vzz more positive, but uneven p orbitals, which aren't counted, often outweigh it.", "The gradient at Ir is less sure than the known error says.", "The remaining notes are on the crystal's structure and ground state.", "Without a U, the gap in r²SCAN of a compound with moments on an open d shell can be several times too narrow."]}, "run_times": {"this_property": ["r²SCAN single point with electric field gradients (16 atoms, 192 k-points, spin-polarised): 2.0 min on 4 vCPUs (Intel Xeon).", "r²SCAN single point (16 atoms, 192 k-points, spin-polarised): 9 s on 16 vCPUs (AMD EPYC).", "Together these used 10 vCPU-minutes."]}}